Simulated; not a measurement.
{"material": "amorphous HfAl₂O₅", "defect": "Cd in place of Al", "method": "These results are calculated by density functional theory, in the hybrid HSE06 unless a key names another functional. The film is modelled by 6 periodic cells, with no surface, which were chosen from 8 for a low energy and a wide gap. First the learned potential PET-MAD-S 1.6 quenched them from the melt at about 70 K/ps, with springs to keep hot anions from pairing. r²SCAN then aged each by keeping whichever of over 100 local disturbances lowered it, and r²SCAN+rVV10 relaxed it to zero stress. Plain r²SCAN then relaxed its atoms once more. Each site is a random Al atom of a cell. The film only relaxes about the defect, and isn't melted or annealed with it, so an impurity that was there during growth may be bonded otherwise. Our plane-wave PAW DFT code relaxed each charge at fixed volume and spin, first in r²SCAN (500 eV) from distorted starts and from the neighbouring charges' structures, and then in HSE06 (450 eV) from the best of those, at the k-point (¼, ¼, ¼), with Γ too for the band edges. Spin–orbit coupling and zero-point motion are left out. Charged cells have Kumagai and Oba's correction, and vertical levels that of Gake et al., both in our own code, with the film's dielectric constants from perturbation theory in r²SCAN, at Γ in one to three of its cells.", "known_error": "In our tests, mostly on vacancies, H and main-group guests in oxides and nitrides, a site's thermodynamic level in HSE06 moved by 0.05 eV in VASP at the same structures (root mean square), by 0.2 in a cell four times as large, and by 0.2 with 60% more starts, which moved a mean of six sites by 0.1. Most hardly moved, and a few by 1 eV or more. Those starts moved HSE06's vertical levels by 0.4 eV, and formation energies in both HSE06 and r²SCAN by 0.2, apart from two sites in Si₃N₄. Where we compared them, HSE06's gaps of such cells lay from about 1.5 eV under measured ones (SiO₂ and AlN) to about 1 over (Nb₂O₅), so whether a level near an edge is in a real film's gap isn't settled.", "check_against_measurements": "In HSE06, eleven vertical levels in amorphous oxides were 0.9 eV from measured absorption, photoemission and detrapping energies (root mean square), which misses our bar of 0.6, though an absorption also has the attraction that these leave out. The error in a change was 1.2 eV, against 2.1 for predicting none. HSE06's thermodynamic levels in two silicate glasses failed against redox potentials in melts: under 80% of pairs were in order, and changes were worse than predicting none. A melt compensates each charge and these cells don't, and the errors follow the defect's charge, by about 1 eV for each unit.", "definitions": "A level is the Fermi level at which two relaxed charges are equal in energy, whatever barrier lies between them. A vertical level keeps the atoms of its first charge, and has no attraction between electron and hole. Each method's edges are its own highest filled and lowest empty levels of the same cell with nothing added. They can be tail states, and they and the film's own traps can lie on the miscoordinated atoms that a fast quench leaves. U is the level at which a charge gains an electron less that at which it loses one. It is given only at sites where every carrier is on or beside the defect, and the spin on the Cd changes in both steps with no bond between anions made or broken, so its mean needn't be the difference of the mean levels. A carrier counts as spread if under about half of it lies in a sphere of 15 atoms' volume. So small a cell can't hold a shallow, hydrogen-like state. A state with no unpaired electron is spin-restricted. Each method has its own state of each charge, which is the lowest that it found, except that one with a spread carrier has to be 0.7 eV lower to count, and one with a carrier trapped elsewhere 0.5 eV. Charges that weren't tried can be lower, as the film itself can trap further carriers. A bond is any contact within 0.45 Å of the covalent radii's sum that no third atom bridges at over 80°. Formation energies have the Fermi level at the method's own valence edge, and exchange atoms with hcp Cd and fcc Al. They leave out what the glass itself gained, where undoing the defect shows a gain. If the Cd held all the change, its formal valence would be the charge plus 3. An atom's spin or share is that in its Voronoi cell.", "charges_tried": ["0", "−1"], "site": "3 of 6", "place_angstrom": [6.31, 9.16, 2.06], "bonds_of_the_Al_that_was_there_in_r2scan": "O at 1.82, O at 1.83, O at 1.83, O at 1.87, O at 1.90 Å", "the_host_cells_atoms_by_number_of_bonds_in_r2scan": {"Al": {"4": 9, "5": 15, "6": 4}, "Hf": {"6": 4, "7": 8, "8": 2}, "O": {"2": 1, "3": 47, "4": 22}}, "structure_before_relaxing_made_from_the_r2scan_host": {"lattice_angstrom": [[10.481, 0.263, -0.038], [0.264, 10.59, -0.136], [-0.039, -0.135, 10.837]], "positions_angstrom": {"Al1": [2.54, 3.18, 4.39], "Al2": [7.61, 3.88, 3.61], "Al3": [4.09, 4.8, 6.17], "Al4": [2.14, 8.14, 10.09], "Al5": [4.67, 5.15, 3.28], "Al6": [9.76, 1.92, 10.57], "Al7": [1.59, 0.49, 8.94], "Al8": [3.72, 10.26, 3.5], "Al9": [9.7, 6.68, 6.04], "Al10": [3.95, 3.42, 10.56], "Al11": [9.69, 4.06, 1.84], "Al12": [10.24, 7.91, 8.89], "Al13": [7.59, 6.3, 1.47], "Al14": [4.96, 1.39, 8.42], "Al15": [0.6, 8.87, 3.81], "Al16": [2.54, 2.82, 7.79], "Al17": [7.03, 5.8, 5.54], "Al18": [2.71, 5.88, 8.88], "Al19": [3.35, 7.82, 2.44], "Al20": [9.65, 8.5, 0.91], "Al21": [8.26, 8.24, 3.76], "Al22": [1.1, 8.61, 6.72], "Al23": [0.82, 0.79, 4.53], "Al24": [1.73, 5.48, 1.15], "Al25": [1.81, 6.0, 4.28], "Al26": [3.59, 10.35, 6.35], "Al27": [10.05, 3.88, 5.13], "Hf28": [7.59, 8.49, 7.12], "Hf29": [4.67, 6.72, 10.85], "Hf30": [1.92, 1.95, 1.38], "Hf31": [9.55, 1.03, 7.12], "Hf32": [7.17, 3.52, 10.49], "Hf33": [4.58, 7.74, 7.24], "Hf34": [7.5, 0.05, 9.79], "Hf35": [8.48, 0.85, 2.29], "Hf36": [7.74, 6.49, 9.3], "Hf37": [5.11, 1.92, 2.23], "Hf38": [4.42, 10.18, 0.06], "Hf39": [10.28, 4.29, 8.42], "Hf40": [7.05, 3.12, 7.06], "Hf41": [6.4, 0.3, 5.38], "O42": [5.92, 7.19, 5.9], "O43": [7.96, 4.56, 1.71], "O44": [9.86, 8.2, 7.03], "O45": [2.31, 8.97, 3.36], "O46": [3.54, 5.99, 7.27], "O47": [9.78, 6.16, 9.02], "O48": [5.51, 3.45, 0.78], "O49": [1.46, 7.47, 8.39], "O50": [1.8, 4.37, 8.51], "O51": [10.19, 2.38, 1.48], "O52": [0.83, 7.2, 5.14], "O53": [5.82, 8.59, 0.39], "O54": [3.98, 3.45, 3.28], "O55": [5.61, 10.54, 9.31], "O56": [8.08, 6.46, 7.06], "O57": [5.83, 0.27, 1.38], "O58": [9.23, 0.88, 9.25], "O59": [10.29, 5.06, 6.48], "O60": [0.83, 10.07, 7.77], "O61": [8.57, 6.69, 4.64], "O62": [2.51, 3.87, 0.84], "O63": [0.13, 5.12, 1.5], "O64": [9.0, 2.91, 7.6], "O65": [8.76, 10.03, 0.68], "O66": [7.3, 4.57, 8.74], "O67": [1.02, 1.2, 10.51], "O68": [7.99, 1.82, 0.42], "O69": [9.35, 3.62, 10.21], "O70": [10.23, 0.31, 3.19], "O71": [5.78, 4.56, 6.37], "O72": [2.15, 6.3, 10.61], "O73": [7.14, 7.6, 2.54], "O74": [0.38, 8.28, 10.57], "O75": [5.58, 1.7, 6.75], "O76": [7.02, 2.29, 3.01], "O77": [7.91, 10.47, 7.52], "O78": [7.94, 1.5, 5.73], "O79": [4.77, 8.89, 3.0], "O80": [2.9, 8.75, 6.54], "O81": [3.98, 2.82, 8.86], "O82": [4.47, 6.33, 1.99], "O83": [0.94, 2.09, 8.15], "O84": [2.09, 6.49, 2.61], "O85": [7.81, 9.14, 5.25], "O86": [3.59, 5.64, 4.64], "O87": [0.47, 9.8, 5.34], "O88": [3.74, 1.65, 11.16], "O89": [6.23, 7.64, 8.49], "O90": [0.09, 1.95, 5.62], "O91": [8.02, 4.15, 5.43], "O92": [2.73, 9.84, 9.73], "O93": [4.16, 5.06, 9.86], "O94": [9.83, 8.37, 2.75], "O95": [8.5, 8.55, 9.11], "O96": [3.12, 0.86, 7.83], "O97": [5.28, 9.72, 6.41], "O98": [4.96, 0.77, 4.01], "O99": [6.61, 2.11, 9.07], "O100": [3.21, 0.46, 2.07], "O101": [6.57, 5.88, 0.04], "O102": [3.09, 3.32, 6.12], "O103": [1.64, 2.03, 3.42], "O104": [3.3, 8.44, 0.77], "O105": [1.22, 4.37, 4.44], "O106": [2.6, 0.41, 5.05], "O107": [7.59, 10.04, 3.11], "O108": [8.67, 7.14, 0.4], "O109": [3.78, 7.56, 9.22], "O110": [6.33, 5.11, 3.8], "O111": [9.38, 3.67, 3.52], "Cd112": [6.31, 9.16, 2.06]}}, "gap_in_hse06_ev": 5.73, "gap_in_r2scan_ev": 4.53, "levels": [{"charges": "0/−1", "above_valence_edge_in_hse06_ev": 0.67, "below_conduction_edge_in_hse06_ev": 5.06, "above_valence_edge_in_r2scan_ev": 0.28, "notes_on_hse06": ["Here the spin changes on the atoms beside the Cd, and hardly on the Cd itself."]}], "vertical_levels": [{"from_charge": "0", "to_charge": "−1", "above_valence_edge_in_hse06_ev": 1.95, "below_conduction_edge_in_hse06_ev": 3.78}], "states_in_hse06": [{"charge": "0", "unpaired_electrons": 1, "carriers": "on or beside the defect", "lowest_of_the_charges_tried_at_fermi_levels": "below 0.67 eV", "formation_energy_in_r2scan_ev": 7.09, "bonds_of_the_added_Cd": "O at 2.12, O at 2.15, O at 2.18, O at 2.19, O at 2.34 Å", "atoms_with_most_spin": [{"atom": "O53", "spin": 0.66, "from_the_added_atom_angstrom": 2.3, "bonds": "Hf at 2.16, Hf at 2.25, Cd at 2.34 Å"}, {"atom": "O89", "spin": 0.17, "from_the_added_atom_angstrom": 4.7, "bonds": "Hf at 2.08, Hf at 2.10, Hf at 2.14 Å"}], "other_minima": [{"uncorrected_energy_over_this_in_hse06_ev": -0.36, "unpaired_electrons": 1, "carriers": "some trapped elsewhere in the film"}], "unpaired_electrons_tried_in_either_method": [1], "starts": {"HSE06": 3, "r²SCAN": 9}, "largest_force_ev_per_angstrom": 0.025, "relaxed_positions_of_atoms_that_moved_over_0.15_angstrom": {"Al15": [0.51, 9.14, 3.6], "Al21": [8.38, 8.02, 3.84], "Hf35": [8.51, 1.02, 2.3], "O45": [2.16, 9.09, 3.13], "O52": [0.91, 7.07, 5.4], "O53": [5.88, 8.57, -0.03], "O57": [5.87, 0.44, 1.06], "O61": [8.7, 6.55, 4.73], "O70": [10.3, 0.48, 3.14], "O73": [7.26, 7.42, 2.66], "O79": [4.56, 8.73, 3.32], "O88": [3.61, 1.64, 11.0], "O104": [3.46, 8.48, 0.78], "O107": [7.73, 10.44, 3.31]}}, {"charge": "−1", "unpaired_electrons": 0, "lowest_of_the_charges_tried_at_fermi_levels": "above 0.67 eV", "formation_energy_in_r2scan_ev": 7.37, "correction_included_in_hse06_ev": -0.06, "bonds_of_the_added_Cd": "O at 2.14, O at 2.15, O at 2.19, O at 2.20, O at 2.34 Å", "unpaired_electrons_tried_in_either_method": [0], "starts": {"HSE06": 1, "r²SCAN": 8}, "largest_force_ev_per_angstrom": 0.027, "relaxed_positions_of_atoms_that_moved_over_0.15_angstrom": {"Al15": [0.47, 9.16, 3.62], "Al21": [8.39, 7.98, 3.83], "Hf35": [8.49, 1.03, 2.31], "O45": [2.12, 9.11, 3.14], "O52": [0.91, 7.05, 5.42], "O53": [5.78, 8.6, 0.16], "O57": [5.94, 0.51, 1.0], "O61": [8.73, 6.52, 4.72], "O70": [10.26, 0.49, 3.18], "O73": [7.28, 7.37, 2.67], "O79": [4.5, 8.7, 3.36], "O85": [7.8, 9.0, 5.17], "O107": [7.72, 10.44, 3.3], "Cd112": [6.26, 9.2, 2.23]}}]}